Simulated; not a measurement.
{"formula": "TlCuBr5", "space_group": "C2/c", "property": "relaxed structure and formation energy", "method": {"name": "r²SCAN+rVV10", "program": "dft"}, "notes": ["A learned potential took the relaxation's first steps, and DFT finished it. No distortion of lower symmetry was looked for, except any that an order of spins or orbitals brings, so the crystal may be unstable against one.", "The values with spin–orbit coupling rest on a further run, with no atom moved and the spins started along c. All the others leave it out.", "The hull is built from a list of measured and predicted phases of these elements, in the same method. Most of those were relaxed by a learned potential and then loosely by DFT, which in a few left the potential's cell as it was.", "In our tests the cohesive energies of 22 transition metals missed by 0.4 eV per atom on average, and a compound carries its elements' errors in proportion.", "Without spin–orbit coupling, which lowers free atoms of Tl, Pb, Bi and Po, the cohesive energy is too high.", "A label such as Br1 counts that element's sites, in the structure's order.", "The formation energy is relative to hcp Tl, fcc Cu and solid Br₂.", "Our list of phases has no other structure of this formula, so none was compared.", "r²SCAN binds monovalent Cu in halides too weakly against divalent Cu and the metal, by 0.3 to 0.5 eV for each Cu atom in our tests against measurement. So it makes the real CuCl, CuBr and CuI unstable, and halides with less Cu too stable.", "r²SCAN+rVV10 can choose the wrong magnetic order, or give one to a crystal that really has none."], "caution": "Some of these results are doubtful; see the notes after them.", "values": {"formation_energy_eV_per_atom": -0.421, "energy_above_hull_meV_per_atom": 89, "cohesive_energy_eV_per_atom": 2.41, "band_gap_eV": 0.22, "gap_is_direct": false, "least_direct_gap_eV": 0.48, "density_g_per_cm3": 4.95, "volume_Å3_per_atom": 32.0, "magnetic_order": "antiferromagnetic", "kind_of_order_is_decided_in_this_method": true, "net_moment_μB_per_formula_unit": 0.0, "formation_energy_with_spin_orbit_eV_per_atom": -0.413, "band_gap_with_spin_orbit_eV": 0.19, "dimensions_of_bonding": 3, "is_polar": false, "nearest_neighbours_Å": {"Cu–Br": 2.32, "Tl–Br": 2.55}, "neighbours": {"Tl": "5 Br (2 at 2.55, 1 at 2.81 and 2 at 2.85 Å)", "Cu": "6 Br (2 at 2.32, 2 at 2.52 and 2 at 2.97 Å) [CuBr₆ octahedron, uneven bonds]", "Br1": "2 Cu at 2.52 Å (170° apart) and 1 Tl at 2.81 Å", "Br2": "1 Cu at 2.32 Å and 1 Tl at 2.85 Å (Cu–Br–Tl 99°)", "Br3": "1 Tl at 2.55 Å and 1 Cu at 2.97 Å (Tl–Br–Cu 159°)"}, "shortest_distances_of_other_pairs_Å": {"Tl–Cu": 3.94}, "lowest_mixture_of_other_formulas": [{"formula": "TlBr3", "space_group": "C2/m", "share_of_atoms": 0.571, "formation_energy_eV_per_atom": -0.577, "structure_is_by_analogy": true}, {"formula": "CuBr2", "space_group": "C2/m", "share_of_atoms": 0.429, "formation_energy_eV_per_atom": -0.422, "structure_is_from": "the Materials Project"}], "energy_above_that_mixture_meV_per_atom": 89}, "structure": {"cell": {"a": 11.687, "b": 8.402, "c": 10.056, "beta": 114.84}, "sites": [["Tl", "4e", 0, 0.3615, 0.25], ["Cu", "4a", 0, 0, 0], ["Br", "4e", 0, 0.0269, 0.25], ["Br", "8f", 0.0219, 0.2737, 0.9877], ["Br", "8f", 0.2208, 0.4821, 0.3669]], "relaxed_in": "r²SCAN+rVV10", "before_relaxation": {"source": "a calculated one from the Alexandria database", "space_group": "C2/c", "cell": {"a": 11.858, "b": 9.641, "c": 10.024, "beta": 111.84}, "sites": [["Tl", "4e", 0, 0.3251, 0.25], ["Cu", "4a", 0, 0, 0], ["Br", "4e", 0, 0.0288, 0.25], ["Br", "8f", 0.0477, 0.235, 0.9989], ["Br", "8f", 0.2006, 0.455, 0.3815]]}}, "notes_on_the_results": {"notes": ["The crystal's relaxation moved far from the starting structure.", "Through its 5 Br, Tl shares edges with 2 Cu, and corners with 2 Cu. Through its 6 Br, Cu shares edges with 2 Tl, and corners with 2 Tl and 2 Cu (Cu–Br–Cu 170°).", "The crystal's strongest bonds, judged by their lengths, formed chains before its relaxation, and now form a three-dimensional network. A bond that joins them, Cu–Br, has shortened from 3.33 to 2.97 Å.", "The band gap is indirect, from a point near k = (0.23, 0.43, −0.54) to the zone-boundary point k = (1, 0, −0.5). The least direct gap lies at the zone-boundary point k = (0.5, 0.5, −0.5). Here k is in the reciprocal axes of the conventional cell.", "Spin–orbit coupling changes the gap by at most a third, and on average narrows the direct gaps by under a third of the least one, so the bands are taken not to be inverted by it.", "In r²SCAN+rVV10, a gap as narrow as this crystal's is often half the real one, or less."], "on_the_method": {"known_error": "On compounds with a large volume per atom in our tests, it missed measured formation enthalpies by 0.06 eV per atom and volumes by 1.7% on average. Its competing phases and elements may have used any of our builds. Put on one zero, their energies agreed within 0.13 meV per atom in nine of ten, but about one magnetic run in fifty ended in another state."}}, "run_times": {"relaxation_and_ground_state": ["The learned potential PET-MAD, first guess at the structure, which DFT may not use (14 atoms): 16 s on 4 vCPUs (AMD EPYC).", "r²SCAN+rVV10 single point, 3 runs (14 atoms): from 7 s (48 k-points, light settings) to 13 s (18 k-points, spin-polarised) on 4 vCPUs (AMD EPYC), summing to 27 s.", "r²SCAN+rVV10 single point, 14 runs: from 5 s (14 atoms, 48 k-points, spin-polarised, light settings) to 29 s (14 atoms, 98 k-points, spin-polarised) on 16 vCPUs, summing to 2.6 min.", "r²SCAN+rVV10 relaxation, 3 runs (14 atoms): from 14 s (98 k-points, 8 steps) to 96 s (100 k-points, spin-polarised, 16 steps) on 16 vCPUs, summing to 2.6 min.", "r²SCAN+rVV10 single point with band energies, 4 runs (14 atoms, spin-polarised): from 8 s (32 k-points, bands at 18 k-points) to 27 s (98 k-points, bands at 183 k-points) on 16 vCPUs (AMD EPYC), summing to 69 s.", "r²SCAN+rVV10+SOC single point with band energies, 2 runs (14 atoms, 32 k-points): 16 s (bands at 18 k-points) and 18 s (with a search for the band edges over many further k-points) on 16 vCPUs (AMD EPYC).", "Together these used 1.9 vCPU-hours."]}}